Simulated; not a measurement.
{"formula": "Sr2PtAg", "space_group": "P4/mmm", "property": "relaxed structure and formation energy", "method": {"name": "r²SCAN", "program": "our DFT code", "known_error": "On alloys and other crystals with few anions or none in our tests, it missed measured formation enthalpies by 0.05 eV per atom and volumes by 1.5% on average. Its competing phases and elements may have used any of our builds. Put on one zero, their energies agreed within 0.13 meV per atom in nine of ten, but about one magnetic run in fifty ended in another state."}, "notes": ["A learned potential took the relaxation's first steps, and DFT finished it. No distortion of lower symmetry was looked for, except any that an order of spins or orbitals brings, so the crystal may be unstable against one.", "The values with spin–orbit coupling rest on a further run, with no atom moved. All the others leave it out. In our tests on six compounds, our DFT code and VASP differed by 0.01 eV per atom on average in the coupling's effect on the formation energy.", "The hull is built from a list of measured and predicted phases of these elements, in the same method. Most of those were relaxed by a learned potential and then loosely by DFT, which in a few left the potential's cell as it was.", "In our tests the cohesive energies of 22 transition metals missed by 0.4 eV per atom on average, and a compound carries its elements' errors in proportion.", "The states at the Fermi level are averaged over about 0.1 eV.", "The formation energy is relative to fcc Sr (ferromagnetic in r²SCAN, unlike the real metal; the moments lower that metal by about 8 meV per Sr atom), fcc Pt and fcc Ag."], "caution": "Some of these results are doubtful; see the notes after them.", "structure": {"cell": {"a": 3.753, "c": 7.632}, "sites": [["Sr", "2g", 0, 0, 0.2289], ["Pt", "1c", 0.5, 0.5, 0], ["Ag", "1d", 0.5, 0.5, 0.5]], "relaxed_in": "r²SCAN", "before_relaxation": {"source": "a calculated one from the Open Quantum Materials Database", "space_group": "P4/mmm", "cell": {"a": 3.766, "c": 7.699}, "sites": [["Sr", "2g", 0, 0, 0.2288], ["Pt", "1c", 0.5, 0.5, 0], ["Ag", "1d", 0.5, 0.5, 0.5]]}}, "values": {"formation_energy_eV_per_atom": -0.55, "energy_above_hull_meV_per_atom": 71, "cohesive_energy_eV_per_atom": 3.58, "band_gap_eV": 0.0, "states_at_fermi_level_per_eV_per_atom": 0.5, "unenhanced_sommerfeld_coefficient_mJ_per_K2_per_mol_of_atoms": 1.18, "density_g_per_cm3": 7.39, "volume_Å3_per_atom": 26.88, "magnetic_order": "none", "formation_energy_with_spin_orbit_eV_per_atom": -0.513, "band_gap_with_spin_orbit_eV": 0.0, "states_at_fermi_level_with_spin_orbit_per_eV_per_atom": 0.52, "dimensions_of_bonding": 3, "is_polar": false, "nearest_neighbours_Å": {"Sr–Pt": 3.18, "Sr–Ag": 3.37}, "neighbours": {"Sr": "4 Pt at 3.18 Å, 4 Ag at 3.37 Å and 5 Sr (1 at 3.49 and 4 at 3.75 Å)", "Pt": "8 Sr at 3.18 Å [cube]", "Ag": "8 Sr at 3.37 Å and 4 Ag at 3.75 Å"}, "shortest_distances_of_other_pairs_Å": {"Pt–Pt": 3.75, "Pt–Ag": 3.82}, "lowest_mixture_of_other_formulas": [{"formula": "Sr3Pt2", "space_group": "R-3", "share_of_atoms": 0.625, "formation_energy_eV_per_atom": -0.808, "structure_is_from": "the Materials Project"}, {"formula": "SrAg2", "space_group": "Imma", "share_of_atoms": 0.375, "formation_energy_eV_per_atom": -0.287, "structure_is_from": "the Materials Project"}], "energy_above_that_mixture_meV_per_atom": 63}, "notes_on_the_results": {"notes": ["The crystal lies 71 meV per atom above another structure of this formula, one from OQMD in space group P2_1/m. That structure has a formation energy of −0.621 eV per atom and 28.5 Å³ per atom, and is listed with 8 atoms in its primitive cell. On its own mesh of k-points, that structure's gap is zero in r²SCAN.", "No lower state came from starting with parallel spins."]}, "run_times": {"relaxation_and_ground_state": ["The learned potential PET-MAD, first guess at the structure, which DFT may not use (4 atoms): 16 s on 4 vCPUs (AMD EPYC).", "Our DFT code, r²SCAN single point, 4 runs (4 atoms): from 7 s (294 k-points, light settings) to 11 s (294 k-points, spin-polarised, light settings) on 4 vCPUs (Intel Xeon), summing to 35 s.", "Our DFT code, r²SCAN relaxation (4 atoms, 384 k-points, 4 steps): 14 s on 4 vCPUs (Intel Xeon).", "Our DFT code, r²SCAN relaxation (4 atoms, 1,960 k-points, 5 steps): 20 s on 16 vCPUs (Intel Xeon).", "Our DFT code, r²SCAN single point with band energies (4 atoms, 432 k-points, bands at 205 k-points): 33 s on 4 vCPUs (Intel Xeon).", "Our DFT code, r²SCAN single point with density of states (4 atoms, 1,600 k-points): 27 s on 4 vCPUs (Intel Xeon).", "Our DFT code, r²SCAN+SOC single point with density of states (4 atoms, 1,600 k-points): 37 s on 16 vCPUs (Intel Xeon).", "Together these used 24 vCPU-minutes."]}}